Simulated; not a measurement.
{"formula": "PdCuZnAl", "space_group": "P4mm", "property": "relaxed structure and formation energy", "method": {"name": "r²SCAN", "program": "dft", "known_error": "On alloys and other crystals with few anions or none in our tests, it missed measured formation enthalpies by 0.05 eV per atom and volumes by 1.5% on average. Its competing phases and elements may have used any of our builds. Put on one zero, their energies agreed within 0.13 meV per atom in nine of ten, but about one magnetic run in fifty ended in another state."}, "notes": ["A learned potential took the relaxation's first steps, and DFT finished it. No distortion of lower symmetry was looked for, except any that an order of spins or orbitals brings, so the crystal may be unstable against one.", "The hull is built from a list of measured and predicted phases of these elements, in the same method. Most of those were relaxed by a learned potential and then loosely by DFT, which in a few left the potential's cell as it was.", "In our tests the cohesive energies of 22 transition metals missed by 0.4 eV per atom on average, and a compound carries its elements' errors in proportion.", "The states at the Fermi level are averaged over about 0.1 eV.", "The formation energy is relative to fcc Pd (ferromagnetic in r²SCAN, unlike the real metal; the moments lower that metal by about 10 meV per Pd atom), fcc Cu, hcp Zn and fcc Al.", "Our list of phases has no other structure of this formula, so none was compared."], "structure": {"cell": {"a": 3.008, "c": 5.921}, "sites": [["Pd", "1a", 0, 0, 0], ["Cu", "1a", 0, 0, 0.49], ["Zn", "1b", 0.5, 0.5, 0.7262], ["Al", "1b", 0.5, 0.5, 0.2456]], "relaxed_in": "r²SCAN", "before_relaxation": {"source": "a calculated one from the Alexandria database", "space_group": "P4mm", "cell": {"a": 3.029, "c": 6.055}, "sites": [["Pd", "1a", 0, 0, 0], ["Cu", "1a", 0, 0, 0.485], ["Zn", "1b", 0.5, 0.5, 0.724], ["Al", "1b", 0.5, 0.5, 0.244]]}}, "values": {"formation_energy_eV_per_atom": -0.472, "energy_above_hull_meV_per_atom": 46, "cohesive_energy_eV_per_atom": 3.74, "band_gap_eV": 0.0, "states_at_fermi_level_per_eV_per_atom": 0.27, "unenhanced_sommerfeld_coefficient_mJ_per_K2_per_mol_of_atoms": 0.63, "density_g_per_cm3": 8.13, "volume_Å3_per_atom": 13.39, "magnetic_order": "none", "dimensions_of_bonding": 3, "is_polar": true, "nearest_neighbours_Å": {"Cu–Zn": 2.55, "Cu–Al": 2.57, "Pd–Al": 2.58}, "neighbours": {"Pd": "4 Al at 2.58 Å, 4 Zn at 2.67 Å, 2 Cu at 2.90 and 3.02 Å and 4 Pd at 3.01 Å", "Cu": "4 Zn at 2.55 Å, 4 Al at 2.57 Å, 2 Pd at 2.90 and 3.02 Å and 4 Cu at 3.01 Å", "Zn": "4 Cu at 2.55 Å, 4 Pd at 2.67 Å, 2 Al at 2.85 and 3.08 Å and 4 Zn at 3.01 Å", "Al": "4 Cu at 2.57 Å, 4 Pd at 2.58 Å, 2 Zn at 2.85 and 3.08 Å and 4 Al at 3.01 Å"}, "lowest_mixture_of_other_formulas": [{"formula": "PdAl", "space_group": "P2_13", "share_of_atoms": 0.5, "formation_energy_eV_per_atom": -0.926, "structure_is_from": "the Materials Project"}, {"formula": "Cu5Zn8", "space_group": "I-43m", "share_of_atoms": 0.342, "formation_energy_eV_per_atom": -0.126, "structure_is_from": "the Materials Project"}, {"formula": "Cu3Zn", "space_group": "Pm-3m", "share_of_atoms": 0.158, "formation_energy_eV_per_atom": -0.076, "structure_is_by_analogy": true}], "energy_above_that_mixture_meV_per_atom": 46}, "notes_on_the_results": {"notes": ["No lower state came from starting with parallel spins."]}, "run_times": {"relaxation_and_ground_state": ["The learned potential PET-MAD, first guess at the structure, which DFT may not use (4 atoms): 13 s on 4 vCPUs (AMD EPYC).", "r²SCAN single point, 4 runs (4 atoms): from 6 s (576 k-points, light settings) to 10 s (576 k-points, spin-polarised, light settings) on 4 vCPUs (AMD EPYC), summing to 31 s.", "r²SCAN relaxation (4 atoms, 720 k-points, 6 steps): 12 s on 4 vCPUs (AMD EPYC).", "r²SCAN relaxation (4 atoms, 3,872 k-points, 6 steps): 15 s on 16 vCPUs (AMD EPYC).", "r²SCAN single point with band energies (4 atoms, 810 k-points, bands at 364 k-points): 13 s on 4 vCPUs (AMD EPYC).", "Together these used 8.6 vCPU-minutes."]}}